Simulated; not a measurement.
{"formula": "PbRu(PO4)2", "space_group": "C2/m", "property": "a calculation that gave no result", "of": {"calculation": "magnetocrystalline anisotropy", "settings": {"functional": "r2SCAN", "self-consistent": false}}, "method": {"name": "magnetocrystalline anisotropy, for the crystal as relaxed in r²SCAN", "program": "dft"}, "notes": ["The remaining notes are on the crystal's structure and ground state.", "The magnetic orders were compared without spin–orbit coupling, which is strong on Ru, and can change which is lowest.", "r²SCAN can choose the wrong magnetic order, or give one to a crystal that really has none."], "caution": "The crystal's structure or ground state is in some doubt; see the notes after the results.", "structure": {"cell": {"a": 8.007, "b": 5.231, "c": 7.479, "beta": 93.98}, "sites": [["Pb", "2a", 0, 0, 0], ["Ru", "2c", 0, 0, 0.5], ["P", "4i", 0.3682, 0, 0.7107], ["O", "4i", 0.2408, 0, 0.5472], ["O", "4i", 0.3025, 0, 0.8947], ["O", "8j", 0.02, 0.2573, 0.3046]], "relaxed_in": "r²SCAN", "starting_structure": "a calculated one from the Open Quantum Materials Database"}, "ground_state": {"method": "r²SCAN", "program": "dft", "energy_above_hull_meV_per_atom": 4, "magnetic_order": "antiferromagnetic"}, "notes_on_the_results": {"notes": ["The anisotropy is not settled, since second variation couldn't be solved, and self-consistent runs alone aren't made for an order of so low a symmetry. The finest k-mesh has 63 points, with a smearing of 0.05 eV.", "The remaining notes are on the crystal's structure and ground state.", "Without a U, the gap in r²SCAN of a compound with moments on an open d shell can be several times too narrow."]}, "run_times": {"this_calculation": ["r²SCAN single point with force-theorem magnetic anisotropy, stopped by an error (24 atoms, 63 k-points, spin-polarised): 64 s on 16 vCPUs (Intel Xeon).", "r²SCAN single point (24 atoms, 63 k-points, spin-polarised): 39 s on 16 vCPUs (Intel Xeon).", "pymatgen, Ewald sums of magnetic dipoles: 1 s on 4 vCPUs (Intel Xeon).", "Together these used 28 vCPU-minutes."]}}